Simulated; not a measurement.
{"formula": "MgNb4VO12", "space_group": "P1", "property": "refractive index and optical absorption", "method": {"name": "r²SCAN+U by independent particles, moved to HSE06's gap, without excitons, local fields, phonons or spin–orbit coupling", "program": "dft", "known_error": "We have no test on magnets, and in our tests on 54 other crystals with direct gaps over 1.2 eV, it missed the refractive index measured below the gap by 3% on average."}, "notes": ["In a magnet one shift for all transitions is crude, and those within an ion's own shell, which colour many such crystals, are missing.", "HSE06 can hold up moments and open a false gap in a compound that is really a metal, as many with one d electron or a mixed valence are.", "The onsets share the error of HSE06's gap. In our tests on seven magnetic oxides of Ti or V, HSE06's gap was 0.9 to 2.2 eV wider than the measured one.", "The remaining notes are on the crystal's structure and ground state.", "In our tests on oxides, the gap in r²SCAN with a U missed measured ones by 0.5 eV on average, and was about as often too wide as too narrow.", "r²SCAN+U can choose the wrong magnetic order, or give one to a crystal that really has none."], "caution": "The crystal's structure or ground state is in some doubt; see the notes after the results.", "values": {"refractive_index_at_long_wavelengths": 2.47, "electronic_permittivity": 6.11, "refractive_index_at_589_nm": 2.13, "refractive_index_at_589_nm_by_polarisation": {"at 48° from c": 2.03, "at 22° from a": 2.1, "at 39° from b": 2.26}, "birefringence_at_long_wavelengths": 0.062, "birefringence_at_589_nm": 0.231, "abbe_number": null, "onset_of_direct_absorption_at_1_per_μm_eV": 1.13, "onset_above_band_gap_eV": 0.05, "onset_of_direct_absorption_at_10_per_μm_eV": 1.69, "direct_absorption_at_589_nm_per_μm": 9.8, "efficiency_of_an_ideal_solar_cell_0.5_μm_thick_by_direct_absorption_percent": 31.2}, "structure": {"cell": {"a": 5.144, "b": 5.516, "c": 7.707, "alpha": 84.37, "beta": 89.74, "gamma": 89.84}, "sites": [["Mg", "1a", 0, 0.0004, -0.0003], ["Nb", "1a", 0.0062, 0.4387, 0.7104], ["Nb", "1a", 0.0103, 0.4079, 0.2345], ["Nb", "1a", 0.5074, 0.9383, 0.7113], ["Nb", "1a", 0.5068, 0.9095, 0.2382], ["V", "1a", 0.5098, 0.5132, 0.0121], ["O", "1a", 0.118, 0.3952, 0.4576], ["O", "1a", 0.1957, 0.0817, 0.7796], ["O", "1a", 0.1991, 0.7046, 0.1333], ["O", "1a", 0.3088, 0.1957, 0.1355], ["O", "1a", 0.3182, 0.5809, 0.7799], ["O", "1a", 0.3958, 0.8981, 0.4614], ["O", "1a", 0.6402, 0.8704, 0.956], ["O", "1a", 0.6855, 0.5759, 0.2507], ["O", "1a", 0.7042, 0.2056, 0.6575], ["O", "1a", 0.8116, 0.7074, 0.6532], ["O", "1a", 0.8262, 0.0775, 0.2429], ["O", "1a", 0.8781, 0.3741, 0.9553]], "relaxed_in": "r²SCAN+U (U = 1 eV on V)", "starting_structure": "a calculated one from the Materials Project"}, "ground_state": {"method": "r²SCAN+U", "program": "dft", "energy_above_hull_meV_per_atom": 65, "magnetic_order": "antiferromagnetic"}, "notes_on_the_results": {"notes": ["Every transition is moved up by 0.54 eV, which makes the least direct gap 1.10 eV, as in HSE06. The band gap in HSE06 is 1.08 eV, and without phonons nothing is absorbed between the two.", "The transition across r²SCAN+U's least direct gap is weak: its Kane energy 2|p|²/m is 0.04 eV, as a mean over polarisations. No transition at that point up to 3.0 eV higher has a mean Kane energy of 1 eV.", "Some polarisation reaches 1 per μm at 1.10 eV, and at 1.20 eV all of them do, a spread of 0.09 eV. The first polarisation lies at 26° from c and the last at 45° from c, 70° apart.", "Up to 8 eV, the mean ε₂, smoothed, has peaks of 3.4 at 1.8 eV and 7.5 at 6.2 eV.", "Light of 589 nm lies above the direct gap, so the index there is the real part of a complex one, which we haven't tested and which can change fast with the wavelength. The mean index doesn't rise from 656 nm to 486, where it is 2.36 and 2.07, so it has no Abbe number.", "Sunlight (AM1.5G) offers 44.5 mA/cm² above the band gap of 1.08 eV, of which a film 500 nm thick on a mirror, with no reflection at its front, absorbs 42.9. With only the radiative loss of a perfect absorber with that gap, a film's efficiency would be 31.2%.", "The remaining notes are on the crystal's structure and ground state.", "Learned potentials relaxed some other structures of this formula and put them higher, and DFT didn't calculate them, so one may still be lower."]}, "run_times": {"this_property": ["HSE06 single point with band energies (36 atoms, 16 k-points, bands at 1 k-point, spin-polarised): 3.5 min on 16 vCPUs (AMD EPYC).", "r²SCAN+U single point with independent-particle optics, 2 runs (36 atoms, 96 k-points, spin-polarised): 4.3 min (1 k-point for the optics, 95 empty bands) and 1.7 h (148 empty bands) on 16 vCPUs (AMD EPYC).", "Together these used 29 vCPU-hours."]}}